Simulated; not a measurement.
{"formula": "Ba2CaPd3Bi4", "space_group": "P-4m2", "property": "band gap", "method": {"name": "HSE06, without phonons or spin–orbit coupling, but for the values that name the coupling", "program": "dft", "known_error": "In our tests HSE06 closed several narrow gaps, of up to 0.3 eV, and an optical one of 0.75 eV. A zero can also be false where the real crystal has a lower symmetry."}, "structure": {"cell": {"a": 4.841, "c": 12.039}, "sites": [["Ba", "2g", 0, 0.5, 0.2638], ["Ca", "1a", 0, 0, 0], ["Pd", "1b", 0.5, 0.5, 0], ["Pd", "2g", 0, 0.5, 0.6164], ["Bi", "1c", 0.5, 0.5, 0.5], ["Bi", "1d", 0, 0, 0.5], ["Bi", "2g", 0, 0.5, 0.8468]], "relaxed_in": "r²SCAN+rVV10", "starting_structure": "a calculated one from the Alexandria database"}, "values": {"band_gap_eV": 0.0, "band_gap_with_spin_orbit_eV": 0.0}, "ground_state": {"method": "r²SCAN+rVV10", "program": "dft", "energy_above_hull_meV_per_atom": 57, "band_gap_eV": 0.0, "band_gap_with_spin_orbit_eV": 0.0, "magnetic_order": "none"}, "notes_on_the_results": {"notes": ["When HSE06 is made self-consistent with spin–orbit coupling, there is still no gap."]}, "run_times": {"this_property": ["HSE06 single point with band energies (10 atoms, 64 k-points, bands at 4 k-points): 43 s on 16 vCPUs (AMD EPYC).", "r²SCAN+SOC single point with band energies (10 atoms, 100 k-points, with a search for the band edges over many further k-points): 20 s on 16 vCPUs (AMD EPYC).", "HSE06+SOC single point with band energies (10 atoms, 64 k-points, bands at 1 k-point): 3.4 min on 32 vCPUs (AMD EPYC).", "r²SCAN single point, 2 runs (10 atoms): 10 s (32 k-points) and 27 s (300 k-points) on 4 vCPUs (AMD EPYC).", "r²SCAN single point with band energies (10 atoms, 192 k-points, bands at 102 k-points): 20 s on 16 vCPUs (AMD EPYC).", "Together these used 2.2 vCPU-hours."]}}